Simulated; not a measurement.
{"formula": "Cs2RuBr6", "space_group": "I4/mmm", "property": "band gap", "method": {"name": "HSE06, without phonons or spin–orbit coupling", "program": "dft", "known_error": "In our one test on a magnet of a 4d or 5d metal HSE06's gap was about 2 eV wider than the measured one, and in 44 magnetic insulators of 3d metals it missed by 0.7 eV on average."}, "notes": ["Whether the gap is direct is judged in the zone of the magnetic cell, which is twice as large as the crystal's primitive cell and folds its bands.", "The remaining notes are on the crystal's structure and ground state.", "r²SCAN+rVV10 can choose the wrong magnetic order, or give one to a crystal that really has none."], "caution": "The crystal's structure or ground state is in some doubt; see the notes after the results.", "values": {"band_gap_eV": 1.67, "gap_type": "indirect", "least_direct_gap_eV": 1.71}, "structure": {"cell": {"a": 7.592, "c": 10.266}, "sites": [["Cs", "4d", 0, 0.5, 0.25], ["Ru", "2a", 0, 0, 0], ["Br", "4e", 0, 0, 0.2409], ["Br", "8h", 0.2341, 0.2341, 0]], "relaxed_in": "r²SCAN+rVV10", "starting_structure": "a calculated one from the Open Quantum Materials Database"}, "ground_state": {"method": "r²SCAN+rVV10", "program": "dft", "energy_above_hull_meV_per_atom": 0, "band_gap_eV": 0.34, "magnetic_order": "antiferromagnetic"}, "notes_on_the_results": {"notes": ["The remaining notes are on the crystal's structure and ground state.", "The ground state leaves out spin–orbit coupling, which is strong on Ru, and can change or remove the moments, and with them the order and any gap."]}, "run_times": {"this_property": ["HSE06 single point with band energies (18 atoms, 18 k-points, bands at 4 k-points, spin-polarised): 58 s on 16 vCPUs (Intel Xeon)."]}}